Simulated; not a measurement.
{"formula": "K3SbS4", "space_group": "Cmc2_1", "property": "the optical frequencies, with the atoms that move in each", "method": {"name": "lattice dynamics at Γ, starting from the crystal as relaxed in HSE06", "program": "our DFT code", "run_in": "HSE06", "as_run": ["Our DFT code calculated the vibrations at Γ by perturbation theory in HSE06, for the relaxed crystal. The force constants come from a coarser k-mesh than usual, and are corrected by the change that r²SCAN shows between the two."], "in_general": "The harmonic frequencies at the zone centre of the primitive cell are calculated in the ground state's own method and magnetic order, for a metal or an insulator. They leave out the longitudinal shift, anharmonicity and the rest of the zone, so they can't show that a crystal is stable. Against 15 or more crystals' measurements, r²SCAN's and HSE06's highest frequency was typically 2 or 3% off, more if soft. Our DFT code gives the force constants, or VASP the forces on displaced atoms, from which our own scripts take them. The scripts impose the crystal's symmetry and the acoustic sum rule, and find the modes."}, "notes": ["Our DFT code calculated the vibrations at Γ by perturbation theory in HSE06, for the relaxed crystal. The force constants come from a coarser k-mesh than usual, and are corrected by the change that r²SCAN shows between the two."], "caution": "Some of these results are doubtful; see the notes after them.", "structure": {"cell": {"a": 10.835, "b": 11.482, "c": 7.774}, "sites": [["K", "4a", 0, 0.1946, 0], ["K", "8b", 0.2188, 0.4627, 0.0056], ["Sb", "4a", 0, 0.2578, 0.5012], ["S", "4a", 0, 0.0756, 0.3653], ["S", "4a", 0, 0.406, 0.2937], ["S", "8b", 0.1761, 0.2747, 0.6732]], "relaxed_in": "HSE06", "starting_structure": "a measured one from the Crystallography Open Database"}, "values": {"lowest_optical_vibration_at_Γ_in_cm⁻¹": -6, "highest_vibration_at_Γ_without_the_longitudinal_shift_in_cm⁻¹": 389}, "notes_on_the_results": {"notes": ["Optical vibrations at Γ in cm⁻¹, each with the element that has the largest share of its kinetic energy: 6i (73% K), 49 (83% K), 49 (43% K), 53 (44% Sb), 55 (83% K), 55 (38% Sb), 59 (61% K), 77 (78% K), 78 (81% K), 87 (56% K), 88 (51% K), 96 (50% S), 99 (85% K), 107 (50% K), 107 (64% S), 108 (87% K), 109 (82% S), 115 (69% K), 124 (76% K), 124 (47% K), 128 (76% K), 129 (58% K), 129 (79% K), 131 (79% K), 133 (56% K), 135 (64% K), 142 (59% K), 168 (97% S), 169 (95% S), 173 (94% S), 173 (99% S), 185 (77% S), 185 (78% S), 186 (80% S), 192 (84% S), 193 (80% S), 194 (81% S), 365 (99% S), 365 (99% S), 374 (76% S), 377 (76% S), 380 (76% S), 383 (73% S), 386 (73% S), 389 (73% S). In a polar crystal these are the transverse frequencies.", "The lowest frequency is too near zero to tell whether the crystal would distort, since for such a vibration a real one under 20 cm⁻¹ can't be told from an imaginary one.", "By site, the lowest vibration's kinetic energy is 54% K1, 20% S3 and 19% K2.", "With an imaginary vibration, no element's frequency in step with its copies is given, nor the root mean square of all."], "on_the_method": {"caveats": ["The lowest frequency is too near zero to tell whether the crystal would distort, since for such a vibration a real one under 20 cm⁻¹ can't be told from an imaginary one."]}}, "run_times": {"this_calculation": ["Our DFT code, HSE06 DFPT Γ-point phonons with their ground state (16 atoms, 3×3×3 k-mesh): 15 min on 32 vCPUs (Intel Xeon).", "Our DFT code, r²SCAN DFPT Γ-point phonons with their ground state, 2 runs (16 atoms): 50 s (32 k-points) and 76 s (3×3×3 k-mesh) on 16 vCPUs.", "Together these used 8.4 vCPU-hours."]}}